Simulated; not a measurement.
{"material": "Cmcm ScGe₂(021) on P4/mmm TiAl(110)", "family": "joints between two conductors", "design": {"substrate": "TiAl", "film": "ScGe2", "fit": 1}, "method": "One abrupt interface between two stoichiometric slabs in vacuum, at 0 K, with the film strained to the substrate. Indices are on the axes of each space group's standard setting. Each crystal was relaxed beforehand in r²SCAN+rVV10 in VASP. The learned potential PET-MAD ranked its faces and endings, and with D3 chose the arrangement, and but for magnetic metals and some other magnets set the film's thinning and inner displacements and each slab's far face, which DFT holds as they are. r²SCAN+rVV10 in our DFT code (PAW, 480 eV, dipole correction) relaxed up to 6 Å on each side of the interface, and the same atoms of each slab alone, for up to three pairs of endings. The values are those of the pair with the highest work of separation less the cost of its two cuts, which is the potential's less what the bare slabs gain in DFT.", "check_against_measurements": {"summary": "The works were compared with published values for 30 pairs. The 6 pairs of solid elements, whose values rest on estimated surface energies, were 0.27 J/m² off (root mean square), but the 24 of a metal on a carbide, nitride or boride, mostly measured as liquid drops and then raised by 28% (the median by which the solid metals' calculated surface energies exceed their liquids' measured surface tensions), were 1.3 J/m² too high on average, and their differences hardly beat predicting none (1.15 against 1.26 J/m²). The work functions of 41 faces, nearly all of elements, were 0.31 eV off, and 0.11 eV too low on average. Works between other compounds, and the distance, are unchecked. About a fifth of the library was added after this comparison: most of its magnets, ordered alloys and semimetals, every crystal of over 24 atoms, and those with Pr, Nd or a noble gas.", "properties": {"work of separation": {"bar": "missed, with an error in a change of 1.18 J/m², against a bar of 0.45 and 1.44 for predicting no change", "least_change_taken_as_resolved": "1.45 J/m²"}, "contact potential": {"bar": "missed, with an error in a change of 0.41 eV, against a bar of 0.30 and 0.82 for predicting no change", "least_change_taken_as_resolved": "0.45 eV"}}}, "warnings": ["Nothing tests how far the two crystals would react in time, or whether this interface could be grown. Other faces, endings or oxygen contents can give very different values."], "substrate": {"formula": "TiAl", "space_group": "P4/mmm", "lattice_lengths_A": [2.806, 2.806, 4.061], "face": "(110)", "cells_in_the_ending": 1, "outer_planes_before_relaxing": "TiAl, TiAl at 2.0 Å", "on_the_relaxed_bare_face": "each element's outermost atom lies at a depth of 0.0 Å for Al and 0.0 Å for Ti", "bare_work_function_eV": 4.2}, "film": {"formula": "ScGe2", "space_group": "Cmcm", "lattice_lengths_A": [3.868, 14.955, 3.777], "face": "(021)", "cells_in_the_ending": 1, "outer_planes_before_relaxing": "Ge, Ge at 0.4 Å, Sc at 1.1 Å, Sc at 1.4 Å", "on_the_relaxed_bare_face": "each element's outermost atom lies at a depth of 0.0 Å for Ge and 1.0 Å for Sc", "note": "The lattice lengths are the unstrained crystal's, and the bare levels the strained film's.", "bare_work_function_eV": 4.69}, "fit": "2 cells of ScGe₂(021) on 4 of TiAl(110), with [100] along [1-10], in 64.5 Å² and 96 atoms; the film is strained by +2.6% and −3.0% in the plane and +0.1% along its normal", "values": {"work_of_separation_J_per_m2": 2.85, "shortest_distance_across_A": 2.52, "contact_potential_eV": 0.49}, "standard_errors": {}, "definitions": {"work_of_separation_J_per_m2": "The energy to part the interface into two relaxed slabs, with the film still strained.", "shortest_distance_across_A": "The shortest distance between an atom of the substrate and one of the film.", "contact_potential_eV": "The film's work function less the substrate's, on the bare faces that join."}, "search": ["the learned potential PET-MAD, with D3's dispersion, relaxed 32 placings, and has a work of separation of 3.18 J/m² for this one", "TiAl ends, before relaxing and in one cell of its face, in TiAl, TiAl at 2.0 Å", "ScGe₂ ends, before relaxing and in one cell of its face, in Ge, Ge at 0.4 Å, Sc at 1.1 Å, Sc at 1.4 Å", "TiAl's (110) is (100) on the fcc-like axes that are often used for it"], "other_endings": [], "bonding": "shortest distance across 2.52 Å (Ge–Al, the film's atom first); contacts within 1.17 times their covalent radii and 0.7 Å of both atoms' shortest: Ge–Al 12.4 per nm² at 2.52–2.80 Å, Ge–Ti 12.4 per nm² at 2.61–2.70 Å, Sc–Ti 6.2 per nm² at 3.13–3.29 Å", "structure": {"cell_A": [[3.969, 0.0, 0.0], [0.0, 16.245, 0.0], [0.0, 0.0, 38.4]], "symbols": "Ti Al Ti Al Ti Al Ti Al Ti Al Ti Al Ti Al Ti Al Ti Al Ti Al Ti Al Ti Al Ti Al Ti Al Ti Al Ti Al Ti Al Ti Al Ti Al Ti Al Ti Al Ti Al Ti Al Ti Al Ge Ge Sc Sc Ge Ge Ge Ge Sc Sc Ge Ge Ge Ge Sc Sc Ge Ge Ge Ge Sc Sc Ge Ge Ge Ge Sc Sc Ge Ge Ge Ge Sc Sc Ge Ge Ge Ge Sc Sc Ge Ge Ge Ge Sc Sc Ge Ge", "substrate_atoms": 48, "positions_from_the_learned_potential_A": [[1.98, 16.24, 7.17], [3.97, 2.03, 7.17], [0.0, 16.24, 9.14], [1.98, 2.03, 9.1], [1.98, 16.24, 11.1], [3.97, 2.03, 11.1], [3.96, 0.0, 13.06], [1.98, 2.03, 13.07], [1.95, 0.0, 15.02], [3.97, 2.04, 15.03], [3.88, 0.01, 17.0], [2.0, 2.04, 16.99], [1.98, 4.06, 7.17], [3.97, 6.09, 7.17], [0.0, 4.06, 9.14], [1.98, 6.09, 9.1], [1.98, 4.06, 11.1], [3.97, 6.09, 11.1], [0.01, 4.06, 13.06], [2.0, 6.09, 13.07], [2.02, 4.06, 15.03], [0.06, 6.09, 15.03], [0.08, 4.05, 17.04], [2.11, 6.09, 16.96], [1.98, 8.12, 7.17], [3.97, 10.15, 7.17], [0.0, 8.12, 9.14], [1.98, 10.15, 9.1], [1.98, 8.12, 11.1], [3.97, 10.15, 11.1], [0.01, 8.12, 13.06], [1.98, 10.16, 13.07], [2.02, 8.13, 15.02], [3.97, 10.16, 15.03], [0.09, 8.13, 17.0], [1.96, 10.16, 16.99], [1.98, 12.18, 7.17], [3.97, 14.21, 7.17], [0.0, 12.18, 9.14], [1.98, 14.21, 9.1], [1.98, 12.18, 11.1], [3.97, 14.21, 11.1], [3.96, 12.18, 13.06], [1.97, 14.21, 13.07], [1.95, 12.18, 15.03], [3.91, 14.21, 15.03], [3.89, 12.17, 17.05], [1.86, 14.21, 16.96], [0.99, 0.99, 31.23], [0.99, 4.61, 30.7], [2.97, 15.54, 30.22], [2.97, 2.65, 29.89], [2.97, 5.52, 29.31], [0.99, 0.77, 28.78], [0.99, 3.16, 27.93], [2.98, 14.5, 27.45], [2.97, 1.03, 26.79], [2.97, 4.48, 26.45], [0.99, 15.38, 25.81], [0.99, 2.43, 25.43], [0.99, 4.75, 24.5], [2.98, 16.16, 24.11], [2.93, 2.75, 23.5], [1.09, 14.28, 23.11], [0.97, 0.82, 22.48], [0.77, 4.14, 21.99], [3.25, 14.67, 21.15], [3.03, 1.67, 21.0], [2.47, 4.26, 19.85], [1.51, 16.09, 19.63], [0.01, 2.05, 18.73], [0.27, 6.09, 18.71], [2.97, 9.11, 31.23], [2.97, 12.73, 30.7], [0.99, 7.42, 30.22], [0.99, 10.77, 29.89], [0.99, 13.65, 29.31], [2.97, 8.9, 28.78], [2.97, 11.28, 27.93], [1.0, 6.38, 27.45], [0.99, 9.16, 26.79], [0.99, 12.6, 26.45], [2.97, 7.26, 25.81], [2.97, 10.55, 25.43], [2.97, 12.87, 24.5], [0.99, 8.04, 24.11], [1.03, 10.87, 23.5], [2.87, 6.16, 23.11], [3.0, 8.94, 22.47], [3.19, 12.27, 21.99], [0.71, 6.54, 21.14], [0.95, 9.79, 21.0], [1.52, 12.38, 19.83], [2.46, 7.96, 19.64], [3.95, 10.18, 18.74], [3.7, 14.21, 18.71]], "relaxed_positions_A": [[1.98, 16.24, 7.17], [3.97, 2.03, 7.17], [0.0, 16.24, 9.14], [1.98, 2.03, 9.1], [1.98, 16.24, 11.1], [3.97, 2.03, 11.1], [3.96, -0.0, 13.06], [1.98, 2.04, 13.08], [1.96, 0.01, 15.03], [3.97, 2.04, 15.05], [3.87, 0.02, 17.03], [2.0, 2.03, 17.02], [1.98, 4.06, 7.17], [3.97, 6.09, 7.17], [0.0, 4.06, 9.14], [1.98, 6.09, 9.1], [1.98, 4.06, 11.1], [3.97, 6.09, 11.1], [0.01, 4.06, 13.06], [2.0, 6.09, 13.08], [2.01, 4.06, 15.04], [0.06, 6.09, 15.06], [0.08, 4.04, 17.07], [2.12, 6.1, 17.0], [1.98, 8.12, 7.17], [3.97, 10.15, 7.17], [0.0, 8.12, 9.14], [1.98, 10.15, 9.1], [1.98, 8.12, 11.1], [3.97, 10.15, 11.1], [0.01, 8.12, 13.06], [1.98, 10.16, 13.08], [2.01, 8.13, 15.03], [3.97, 10.16, 15.05], [0.1, 8.15, 17.03], [1.97, 10.15, 17.02], [1.98, 12.18, 7.17], [3.97, 14.21, 7.17], [0.0, 12.18, 9.14], [1.98, 14.21, 9.1], [1.98, 12.18, 11.1], [3.97, 14.21, 11.1], [3.96, 12.19, 13.06], [1.97, 14.21, 13.08], [1.95, 12.18, 15.04], [3.91, 14.21, 15.06], [3.89, 12.17, 17.07], [1.85, 14.22, 17.0], [0.99, 0.97, 31.34], [0.99, 4.59, 30.8], [2.97, 15.52, 30.33], [2.97, 2.64, 30.0], [2.97, 5.51, 29.41], [0.99, 0.76, 28.88], [0.99, 3.14, 28.04], [2.99, 14.48, 27.56], [2.97, 1.02, 26.9], [2.98, 4.46, 26.56], [0.99, 15.36, 25.91], [0.99, 2.41, 25.53], [0.99, 4.73, 24.6], [2.98, 16.15, 24.22], [2.95, 2.72, 23.58], [1.08, 14.28, 23.21], [0.98, 0.81, 22.54], [0.82, 4.1, 22.08], [3.22, 14.62, 21.22], [3.03, 1.63, 21.03], [2.62, 4.28, 20.02], [1.41, 16.07, 19.77], [0.02, 2.07, 18.77], [0.32, 6.08, 18.76], [2.97, 9.09, 31.34], [2.98, 12.71, 30.8], [0.99, 7.4, 30.33], [0.99, 10.76, 30.0], [0.99, 13.63, 29.41], [2.98, 8.88, 28.88], [2.97, 11.27, 28.04], [1.0, 6.36, 27.56], [0.99, 9.14, 26.9], [0.99, 12.58, 26.56], [2.97, 7.24, 25.91], [2.98, 10.53, 25.53], [2.98, 12.86, 24.6], [1.0, 8.03, 24.22], [1.02, 10.85, 23.58], [2.89, 6.16, 23.21], [2.99, 8.93, 22.54], [3.15, 12.22, 22.08], [0.75, 6.49, 21.22], [0.94, 9.75, 21.03], [1.36, 12.4, 20.02], [2.56, 7.94, 19.77], [3.95, 10.19, 18.78], [3.65, 14.2, 18.76]], "largest_force_eV_per_A": 0.034}, "run_times": ["structure search with the learned potential PET-MAD and D3 (96 atoms): 200 s on 16 vCPUs (AMD EPYC).", "r²SCAN+rVV10 relaxation of a slab in our DFT code, 3 runs (48 to 96 atoms): 60 to 129 s each on 16 vCPUs (AMD EPYC, Intel Xeon).", "r²SCAN+rVV10 single point of a slab in our DFT code, 3 runs (48 to 96 atoms): 33 to 123 s each on 16 vCPUs (Intel Xeon)."]}